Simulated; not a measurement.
{"formula": "Ag4RhF7", "space_group": "C2/m", "property": "electric field gradients and quadrupole couplings", "method": {"name": "r²SCAN", "program": "dft", "known_error": "In our tests on 74 crystals, 83 quadrupole couplings of various elements lay typically 10% from the measured ones, and within 25% four times in five, though small ones can be far off."}, "notes": ["The gradients are for atoms at rest. Vzz is the tensor's principal value of largest size. A site's number counts its element's sites in the structure's order.", "The remaining notes are on the crystal's structure and ground state.", "r²SCAN puts Cu's and Ag's filled d levels too high, so such a compound's gap is typically 1 to 2 eV too narrow, and can close."], "caution": "The crystal's structure or ground state is in some doubt; see the notes after the results.", "structure": {"cell": {"a": 15.772, "b": 3.999, "c": 5.419, "beta": 100.03}, "sites": [["Ag", "4i", 0.3011, 0, 0.8248], ["Ag", "4i", 0.4058, 0, 0.4241], ["Rh", "2a", 0, 0, 0], ["F", "2b", 0, 0.5, 0], ["F", "4i", 0.0678, 0, 0.3415], ["F", "4i", 0.109, 0, -0.1319], ["F", "4i", 0.2597, 0, 0.2732]], "relaxed_in": "r²SCAN", "starting_structure": "a calculated one from the Alexandria database"}, "values": {"sites": {"Ag1": {"Vzz_1e21_V_per_m2": -10.3, "asymmetry": 0.66, "Vzz_axis": "along b"}, "Ag2": {"Vzz_1e21_V_per_m2": 6.93, "asymmetry": 0.2, "Vzz_axis": "at 62° to its shortest bond (to F)"}, "Rh": {"Vzz_1e21_V_per_m2": 12.2, "asymmetry": 0.11}, "F1": {"Vzz_1e21_V_per_m2": 21.0, "asymmetry": 0.04}, "F2": {"Vzz_1e21_V_per_m2": 13.4, "asymmetry": 0.65}, "F3": {"Vzz_1e21_V_per_m2": 13.2, "asymmetry": 0.24}, "F4": {"Vzz_1e21_V_per_m2": -4.18, "asymmetry": 0.44}}}, "ground_state": {"method": "r²SCAN", "program": "dft", "energy_above_hull_meV_per_atom": 66, "magnetic_order": "none"}, "notes_on_the_results": {"notes": ["By Löwdin's projections, Ag1's d orbitals hold 9.93 electrons, and dxy + dx²−y² − (dxz + dyz)/2 − dz² is +0.03, with z along the axis of Vzz; Ag2's d orbitals hold 9.92 electrons, and dxy + dx²−y² − (dxz + dyz)/2 − dz² is 0.00, with z along the axis of Vzz. These counts move charge from anions to cations, so they compare only between sites with like neighbours, and to about 0.03 electron. A positive imbalance makes Vzz more positive, but uneven p orbitals, which aren't counted, often outweigh it.", "The remaining notes are on the crystal's structure and ground state.", "The crystal's relaxation moved far from the starting structure."]}, "run_times": {"this_property": ["r²SCAN single point with electric field gradients (12 atoms, 240 k-points): 26 s on 4 vCPUs (Intel Xeon).", "r²SCAN single point (12 atoms, 240 k-points): 35 s on 4 vCPUs (Intel Xeon).", "Together these used 4.1 vCPU-minutes."]}}